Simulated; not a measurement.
{"property": "hyperfine couplings of a paramagnetic defect, as ESR and ENDOR would see them", "host": "hafnon, HfSiO₄", "formula": "HfSiO4", "defect": "Si on a site of Hf", "symbol": "Si_Hf", "charge": 2, "spin_S": "1", "method": "Every coupling is calculated by DFT, and not measured, in the plane-wave PAW program VASP 6.6.1 (a patched build), with the tensors as in Szász, Hornos, Marsman and Gali (Phys. Rev. B 88, 075202). Each is under its method's name: the screened hybrid HSE06; DD-PBE0, an unscreened hybrid with a share of 1/ε∞ = 0.269 of exact exchange (with ε∞ from r²SCAN in our DFT code); the meta-GGA r²SCAN; or the GGA PBEsol. With less exact exchange a trapped carrier tends to spread further. The cell has 180 sites, on r²SCAN's lattice from our DFT code, with the Γ point alone, a cutoff of 400 eV and the PAW files Hf_sv, O and Si_GW. The starting structure and the spin came from an earlier search over sites, shapes and spins, in r²SCAN and HSE06 in our DFT code. HSE06 relaxed it at that spin, aiming at forces under 0.05 eV/Å. Each method was then made self-consistent at that one structure and spin, from HSE06's orbitals. The contact term includes VASP's perturbative term for the core's polarisation at O, which VASP finds with a GGA's potential in every method. It leaves out the frozen core's polarisation at Hf and Si. No quadrupole coupling is given for Hf, as the field gradient there depends too much on the PAW file or on spin–orbit coupling. No zero-field splitting is given, since this method can't give one for spins on heavier atoms or on separate anions. The calculation is scalar-relativistic, with no spin–orbit coupling, and so has no g shift and no orbital term. It has no vibrations either. Nuclear spins, moments and abundances are from EasySpin's table, after Stone (IAEA INDC(NDS)-0658 and 0650).", "lab_check": "For nuclei other than transition-metal guests' own, the method passed its check against 73 measured couplings of 45 centres: HSE06's median error in a coupling's size was 7%, with 65 within 30%. DD-PBE0's was 7%, r²SCAN's 10% and PBEsol's 19%. HSE06's median error in 16 measured quadrupole couplings' sizes was 8%, and 58 of 71 centres had the point group of their source's model. Signs weren't checked, and many of the measured values were read from abstracts or from others' tables. Another 8 measured centres have no finished calculation.", "known_error": "In tests in HSE06 on a few centres, the largest coupling of the atom with the most spin changed by up to 7% in a cell twice as large (5 centres, in SiC, AlN, Si₃N₄ and HfO₂), by up to 3% with a higher cutoff and finer grids (9 centres), and by under 1% when relaxed further (10). In the first two of those tests, weaker couplings changed by up to 11% and 6%. All of those were at the Γ point. For five more centres in smaller cells of InGaZnO₄, In₂O₃ and ZnO, three of them at a mean-value point, the higher cutoff and finer grids changed none by over 4%. In narrower gaps the spin reaches further, and the errors are larger: for Se⁺ in Si, in PBEsol, 512 sites on a mesh changed the nearest Si's coupling by about 20%, and a weaker one by over a factor of two. Each PAW file was tested on a few small radicals or free ions, against all-electron X2C in PySCF in the same functional, with the coupling's operator by our own code. Each isotope below has VASP's error in a for the worst test with s-like spin, and for the worst with pure p or d spin, whose a comes from polarisation alone, where there was such a test. Those errors are percentages of the all-electron HSE06 value, and a positive one lies on the side away from zero. With p or d spin, much of r²SCAN's and PBEsol's difference from HSE06 in a is this error in the core's treatment, so b and the atoms' spins compare the functionals more fairly. The field gradients weren't tested in that way. Quadrupole couplings of B, Zn, Ga, Ge and In may be somewhat off. Searching 61 defects again, with three times the random moves, found a lower state at 7 of their 183 stable charges (4%).", "definitions": "Couplings are for H = S·A·I, with the state's whole spin S, and include the sign of the isotope's magnetic moment. The isotropic part a is the contact term. The axial part b is half of the dipolar principal value of largest size, so an axial tensor has a + 2b along its axis and a − b across it. At g = 2, 28.0 MHz splits a line by 1 mT. Vzz is the electric field gradient's principal value of largest size, and η is |Vxx − Vyy|/|Vzz|. In the methods other than HSE06, b and Vzz are from the principal values whose axes lie nearest to HSE06's. An atom's spin is the net spin, in electrons, of all the space that is nearer to it than to any other atom, so a vacancy's is shared among its neighbours. The parts by angular momentum are those within its PAW sphere, which misses much of a diffuse orbital and can take in some of a neighbour's. Places are in Å from the defect's middle. They and the axes are in the Cartesian frame of the primitive cell below. A small v is a vacancy.", "notes": ["The search met a lower state, at this charge or another, in which the host had rearranged further or another defect had formed. That state wasn't taken as a start."], "structure_in_HSE06": {"in_words": "One Si lies 0.74 Å from an 8-fold site of Hf, with 5 O at 1.70 to 1.91 Å and 1 Si at 2.52 Å.", "atoms_as_element_x_y_z_spin": ["Si 0.00 0.00 0.00 0.00", "O 0.03 0.89 -1.45 0.00", "O 0.03 1.46 0.95 0.00", "O -1.72 -0.29 0.13 0.01", "O 1.74 -0.31 0.19 0.03", "O 0.02 -1.46 -1.23 0.00", "Si 0.02 -0.41 -2.49 0.00", "O 0.03 -2.45 1.10 0.87", "O -1.24 -0.42 2.66 0.09", "O 1.32 -0.56 2.79 0.75"]}, "spin_on_all_atoms_by_element": {"HSE06": {"Hf": -0.02, "O": 2.05, "Si": -0.03}, "DD-PBE0": {"Hf": -0.02, "O": 2.05, "Si": -0.03}, "r²SCAN": {"Hf": -0.03, "O": 2.07, "Si": -0.04}, "PBEsol": {"Hf": -0.03, "O": 2.06, "Si": -0.03}}, "isotopes": {"²⁹Si": {"I": "1/2", "γ/2π_MHz/T": -8.465, "natural_abundance_percent": 4.6832, "tests_on_radicals": {"with s-like spin": {"all_electron_a_in_HSE06_MHz": -416, "VASP's_error_percent": {"HSE06": 1, "r²SCAN": -5, "PBEsol": 2}}, "with pure p spin": {"all_electron_a_in_HSE06_MHz": -145, "VASP's_error_percent": {"HSE06": 3, "r²SCAN": -15, "PBEsol": 8}}, "VASP's_error_in_b_in_HSE06_percent": -1}}, "¹⁷O": {"I": "5/2", "γ/2π_MHz/T": -5.774, "Q_barn": -0.0256, "natural_abundance_percent": 0.038, "tests_on_radicals": {"with s-like spin": {"all_electron_a_in_HSE06_MHz": -275, "VASP's_error_percent": {"HSE06": 3, "r²SCAN": 15, "PBEsol": 6}}, "with pure p spin": {"all_electron_a_in_HSE06_MHz": -58.8, "VASP's_error_percent": {"HSE06": 5, "r²SCAN": 69, "PBEsol": 19}}, "VASP's_error_in_b_in_HSE06_percent": 2}}, "¹⁷⁷Hf": {"I": "7/2", "γ/2π_MHz/T": 1.728, "Q_barn": 3.37, "natural_abundance_percent": 18.6, "tests_on_radicals": {"with pure d spin": "none", "with s-like spin": {"all_electron_a_in_HSE06_MHz": 511, "VASP's_error_percent": {"HSE06": 10, "r²SCAN": 10, "PBEsol": 12}}, "VASP's_error_in_b_in_HSE06_percent": -7}}}, "about_the_shells": "No symmetry was imposed on the runs. The approximate point group has those of the crystal's operations that keep the nearby atoms within 0.07 Å (0.2 Å in a flexible network, if its bonds match), and the main spins and their couplings within 15%, in HSE06 or on a mesh if one was run. Spins and tensors are averaged over it, since the supercell and its k-point often have less symmetry than the defect. Where they split like nuclei by more than that, the group found is too low. A shell is the nuclei of one element that lie about as far from the defect's middle and whose principal values match within about 5% of the largest, by symmetry or by chance. Its values are their mean, and its place, neighbours and axis are those of one of them. Only the defect's own atoms, those with the most spin and the most strongly coupled are given, and none that lies nearly as close to the defect's image in the next cell. The values are for one frozen structure, whose spin can be gathered on fewer atoms than ESR finds. A real centre that hops or tunnels between like distortions shows their average, and one on another of the host's sites may differ.", "approximate_point_group": "C1", "shells": [{"nucleus": "²⁹Si", "count": 1, "role": "the defect's own", "place_Å": "0.00 0.00 0.00", "from_the_nearest_atom_with_the_most_spin_Å": 2.68, "neighbours": "5 O at 1.70 to 1.91 Å and 1 Si at 2.52 Å", "spin_on_each_atom": {"HSE06": -0.004, "DD-PBE0": -0.004, "r²SCAN": -0.004, "PBEsol": -0.004}, "spin_in_its_sphere_in_HSE06": {"p": -0.001, "d": -0.001}, "isotropic_a_MHz": {"HSE06": 0.65, "DD-PBE0": 0.58, "r²SCAN": 1.12, "PBEsol": 1.85}, "axial_b_MHz": {"HSE06": -0.26, "DD-PBE0": -0.27, "r²SCAN": -0.21, "PBEsol": -0.12}, "principal_values_in_HSE06_MHz": [1.05, 0.76, 0.12], "axis_of_b_in_HSE06": "-0.21 0.74 -0.64"}, {"nucleus": "¹⁷O", "count": 1, "role": "the one with the most spin in HSE06", "place_Å": "0.03 -2.45 1.10", "neighbours": "1 Si at 1.72 Å and 1 Hf at 2.38 Å", "spin_on_each_atom": {"HSE06": 0.872, "DD-PBE0": 0.883, "r²SCAN": 0.765, "PBEsol": 0.563}, "spin_in_its_sphere_in_HSE06": {"s": 0.012, "p": 0.694}, "isotropic_a_MHz": {"HSE06": -23.0, "DD-PBE0": -23.9, "r²SCAN": -44.4, "PBEsol": -9.49}, "core's_part_of_a_in_HSE06_MHz": 54.8, "axial_b_MHz": {"HSE06": -64.7, "DD-PBE0": -65.4, "r²SCAN": -57.5, "PBEsol": -40.7}, "principal_values_in_HSE06_MHz": [-152, 42.4, 40.8], "axis_of_b_in_HSE06": "1.00 -0.05 -0.03", "quadrupole_coupling_eQVzz/h_MHz": {"HSE06": -14.1, "DD-PBE0": -14.4, "r²SCAN": -12.0, "PBEsol": -7.25}, "η_in_HSE06": 0.37}, {"nucleus": "¹⁷O", "count": 1, "place_Å": "1.32 -0.56 2.79", "from_the_nearest_atom_with_the_most_spin_Å": 2.85, "neighbours": "1 Si at 1.67 Å and 1 Hf at 2.15 Å", "spin_on_each_atom": {"HSE06": 0.746, "DD-PBE0": 0.764, "r²SCAN": 0.634, "PBEsol": 0.535}, "spin_in_its_sphere_in_HSE06": {"s": 0.012, "p": 0.615}, "isotropic_a_MHz": {"HSE06": -24.5, "DD-PBE0": -25.1, "r²SCAN": -40.5, "PBEsol": -12.1}, "core's_part_of_a_in_HSE06_MHz": 48.9, "axial_b_MHz": {"HSE06": -57.7, "DD-PBE0": -59.0, "r²SCAN": -48.8, "PBEsol": -36.6}, "principal_values_in_HSE06_MHz": [-140, 34.1, 32.3], "axis_of_b_in_HSE06": "0.48 -0.33 0.81", "quadrupole_coupling_eQVzz/h_MHz": {"HSE06": -12.5, "DD-PBE0": -12.9, "r²SCAN": -9.92, "PBEsol": -6.78}, "η_in_HSE06": 0.65}, {"nucleus": "¹⁷O", "count": 1, "place_Å": "3.28 -1.58 4.04", "from_the_nearest_atom_with_the_most_spin_Å": 4.46, "neighbours": "1 Si at 1.64 Å and 2 Hf at 2.15 to 2.23 Å", "spin_on_each_atom": {"HSE06": 0.103, "DD-PBE0": 0.098, "r²SCAN": 0.12, "PBEsol": 0.126}, "spin_in_its_sphere_in_HSE06": {"s": 0.003, "p": 0.092}, "isotropic_a_MHz": {"HSE06": -8.94, "DD-PBE0": -9.05, "r²SCAN": -10.9, "PBEsol": -5.66}, "core's_part_of_a_in_HSE06_MHz": 7.53, "axial_b_MHz": {"HSE06": -9.09, "DD-PBE0": -8.75, "r²SCAN": -10.1, "PBEsol": -10.0}, "principal_values_in_HSE06_MHz": [-27.1, 0.27, 0.03], "axis_of_b_in_HSE06": "0.89 -0.28 0.37", "quadrupole_coupling_eQVzz/h_MHz": {"HSE06": 2.1, "DD-PBE0": 2.1, "r²SCAN": 1.92, "PBEsol": 1.8}, "η_in_HSE06": 0.96}, {"nucleus": "¹⁷O", "count": 1, "place_Å": "-1.24 -0.42 2.66", "from_the_nearest_atom_with_the_most_spin_Å": 2.85, "neighbours": "1 Si at 1.57 Å and 1 Hf at 2.06 Å", "spin_on_each_atom": {"HSE06": 0.091, "DD-PBE0": 0.084, "r²SCAN": 0.133, "PBEsol": 0.163}, "spin_in_its_sphere_in_HSE06": {"s": 0.002, "p": 0.082}, "isotropic_a_MHz": {"HSE06": -7.06, "DD-PBE0": -7.0, "r²SCAN": -10.9, "PBEsol": -6.53}, "core's_part_of_a_in_HSE06_MHz": 6.59, "axial_b_MHz": {"HSE06": -7.0, "DD-PBE0": -6.54, "r²SCAN": -9.39, "PBEsol": -10.1}, "principal_values_in_HSE06_MHz": [-21.1, -1.22, 1.1], "axis_of_b_in_HSE06": "0.79 0.08 -0.61", "quadrupole_coupling_eQVzz/h_MHz": {"HSE06": -3.13, "DD-PBE0": -3.19, "r²SCAN": -2.55, "PBEsol": -2.14}, "η_in_HSE06": 0.72}, {"nucleus": "²⁹Si", "count": 1, "place_Å": "0.02 -3.78 2.18", "from_the_nearest_atom_with_the_most_spin_Å": 1.72, "neighbours": "4 O at 1.60 to 1.72 Å", "spin_on_each_atom": {"HSE06": -0.008, "DD-PBE0": -0.008, "r²SCAN": -0.013, "PBEsol": -0.007}, "spin_in_its_sphere_in_HSE06": {"s": -0.004, "p": -0.009}, "isotropic_a_MHz": {"HSE06": 14.8, "DD-PBE0": 14.8, "r²SCAN": 15.3, "PBEsol": 12.0}, "axial_b_MHz": {"HSE06": -0.48, "DD-PBE0": -0.48, "r²SCAN": -0.39, "PBEsol": -0.28}, "principal_values_in_HSE06_MHz": [15.7, 14.8, 13.8]}, {"nucleus": "²⁹Si", "count": 1, "place_Å": "-0.07 -0.44 3.71", "from_the_nearest_atom_with_the_most_spin_Å": 3.29, "neighbours": "4 O at 1.57 to 1.67 Å", "spin_on_each_atom": {"HSE06": -0.014, "DD-PBE0": -0.014, "r²SCAN": -0.017, "PBEsol": -0.012}, "spin_in_its_sphere_in_HSE06": {"s": -0.003, "p": -0.01, "d": -0.004}, "isotropic_a_MHz": {"HSE06": 14.2, "DD-PBE0": 14.3, "r²SCAN": 15.0, "PBEsol": 13.2}, "axial_b_MHz": {"HSE06": 0.4, "DD-PBE0": 0.41, "r²SCAN": 0.3, "PBEsol": 0.31}, "principal_values_in_HSE06_MHz": [15.0, 14.2, 13.5]}, {"nucleus": "¹⁷⁷Hf", "count": 1, "place_Å": "3.37 -0.37 2.16", "from_the_nearest_atom_with_the_most_spin_Å": 4.07, "neighbours": "8 O at 2.05 to 2.56 Å", "spin_on_each_atom": {"HSE06": -0.011, "DD-PBE0": -0.011, "r²SCAN": -0.011, "PBEsol": -0.009}, "spin_in_its_sphere_in_HSE06": {"p": -0.001, "d": -0.01}, "isotropic_a_MHz": {"HSE06": -8.08, "DD-PBE0": -8.22, "r²SCAN": -7.51, "PBEsol": -6.01}, "axial_b_MHz": {"HSE06": 0.27, "DD-PBE0": 0.28, "r²SCAN": 0.23, "PBEsol": 0.13}, "principal_values_in_HSE06_MHz": [-8.52, -8.18, -7.55], "axis_of_b_in_HSE06": "0.06 0.91 0.41"}], "agreement_between_methods": {"about": "Each is against HSE06. The overlap is 1 − Σ|s − s′|/Σ(|s| + |s′|) over all atoms, and is 1 where their spins are the same. The counts and the mean are over the shells above that have a principal value of 5 MHz or more in HSE06, and the mean is of the changes' sizes, in the principal value whose axis lies nearest to that of HSE06's largest. DD-PBE0 has nearly HSE06's share of exact exchange in this host, so their agreement is little test.", "DD-PBE0": {"overlap_of_the_atoms'_spins": 0.99, "shells_with_the_same_sign_of_a": "7 of 7", "same_strongest_shell": true, "mean_change_in_the_largest_principal_value_percent": 2}, "r²SCAN": {"overlap_of_the_atoms'_spins": 0.89, "shells_with_the_same_sign_of_a": "7 of 7", "same_strongest_shell": true, "mean_change_in_the_largest_principal_value_percent": 11}, "PBEsol": {"overlap_of_the_atoms'_spins": 0.75, "shells_with_the_same_sign_of_a": "7 of 7", "same_strongest_shell": true, "mean_change_in_the_largest_principal_value_percent": 24}}, "host_crystal": {"space_group": "I4_1/amd", "primitive_cell_Å": ["3.2906 3.2906 2.9854", "-3.2906 -3.2906 2.9854", "3.2906 -3.2906 -2.9854"], "supercell_matrix": [[3, 1, 1], [-1, 0, 2], [-2, -3, -2]], "nearest_image_Å": 13.7}, "run_times": ["a rough start in PBEsol or PBEsol+U, an HSE06 relaxation, and the couplings in HSE06 and then in the three other methods, in VASP (180 atoms): 14,681 s on 16 vCPUs (AMD EPYC)."]}